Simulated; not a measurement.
{"formula": "BaAg2AsSe4", "space_group": "I222", "property": "plasma frequency and Fermi velocity", "method": {"name": "r²SCAN+rVV10", "program": "The DFT code and BoltzTraP2 26.3.1", "known_error": "In our tests on 28 metals, its plasma frequencies missed the measured ones by 13% in the median and were mostly too high, most of all in the magnets Fe and FeSn, at 1.7 and 2.6 times the measured."}, "notes": ["BoltzTraP2 interpolated the bands from 171 irreducible k-points. The sums over the Fermi surface are at 300 K, without spin–orbit coupling. The plasma frequency is Drude's, unscreened. All electrons are taken to have one mean free path λ, which isn't calculated. Correlations that make electrons heavier are left out."], "values": {"plasma_frequency_eV": 1.85, "rms_fermi_velocity_1e5_m_per_s": 2.6, "resistivity_times_mean_free_path_1e-16_ohm_m2": 40.5, "lowest_plasma_frequency_eV": 1.55, "highest_plasma_frequency_eV": 2.05, "resistivity_times_mean_free_path_along_best_axis_1e-16_ohm_m2": 33.6, "resistivity_times_mean_free_path_along_worst_axis_1e-16_ohm_m2": 49.9}, "structure": {"cell": {"a": 6.982, "b": 7.41, "c": 8.281}, "sites": [["Ag", "4i", 0, 0, 0.3199], ["Ba", "2b", 0.5, 0, 0], ["As", "2d", 0, 0.5, 0], ["Se", "8k", 0.1975, 0.3018, 0.1724]], "relaxed_in": "r²SCAN+rVV10", "starting_structure": "a calculated one from the Alexandria database"}, "ground_state": {"method": "r²SCAN+rVV10", "program": "dft", "energy_above_hull_meV_per_atom": 86, "magnetic_order": "none"}, "notes_on_the_results": {"notes": ["The plasma frequency is 2.05 eV along b, 1.92 along a and 1.55 along c, with a root mean square of 1.85. On their own k-mesh, these sums have 0.52 states per eV and atom at the Fermi level.", "The resistivity times λ is 33.6 × 10⁻¹⁶ Ω m² along b, 41.4 along a and 49.9 along c, with a harmonic mean of 40.5."]}, "run_times": {"this_property": ["r²SCAN+rVV10 single point with band energies, 3 runs (8 atoms, 6×6×6 k-mesh): from 11 s (bands at 64 k-points) to 37 s (bands at 320 k-points) on 16 vCPUs (AMD EPYC), summing to 66 s.", "BoltzTraP2, band interpolation and Boltzmann transport, 2 runs (8 atoms, 2 bands): 2 s (64 irreducible k-points) and 2 s (171 irreducible k-points) on 4 vCPUs (AMD EPYC).", "Together these used 18 vCPU-minutes."]}}